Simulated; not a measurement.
{"formula": "Ti2RhSi2", "space_group": "P4/mbm", "property": "Bader charges", "method": {"name": "r²SCAN, with Bader's analysis of the density", "program": "our DFT code", "known_error": "In our tests on over 100 crystals, our DFT code's and VASP's mean charges of an element differed by 0.01 e in the median, and by about 0.3 e at most, in perchlorates, where our DFT code's match a calculation with all the electrons."}, "notes": ["A Bader charge is not an oxidation state: in a salt it's usually smaller, and in an alloy it also counts how the atoms share the space.", "Our own script averages the atoms' charges, and gives any maximum of the density on a bond between two like atoms of a non-metal or metalloid to those atoms.", "Electrons between the atoms, as in an electride, count as an atom's unless the density has a maximum there."], "structure": {"cell": {"a": 6.108, "c": 3.892}, "sites": [["Ti", "4g", 0.1637, 0.6637, 0], ["Rh", "2b", 0, 0, 0.5], ["Si", "4h", 0.3621, 0.8621, 0.5]], "relaxed_in": "r²SCAN", "starting_structure": "a calculated one from the Alexandria database"}, "values": {"mean_charges_e": {"Ti": 1.37, "Rh": -1.5, "Si": -0.62}, "mean_basin_volumes_Å3": {"Ti": 10.4, "Rh": 20.7, "Si": 15.6}}, "ground_state": {"method": "r²SCAN", "program": "our DFT code", "energy_above_hull_meV_per_atom": 1, "magnetic_order": "none"}, "run_times": {"this_property": ["Our DFT code, r²SCAN single point with Bader charges (10 atoms, 576 k-points): 28 s on 4 vCPUs (AMD EPYC)."]}}